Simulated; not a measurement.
{"formula": "Ni5Cu2Zn2", "space_group": "C2/m", "property": "orbital make-up of the electronic states", "method": {"name": "r²SCAN, with Löwdin's projections of the states", "program": "our DFT code", "known_error": "In our tests on 61 crystals, our DFT code and VASP agreed within 0.05 eV on a centre and 1 point on a share nine times in ten, but another choice of orbitals often changes a share by 10 to 60% of itself, and typically moves a centre by 0.1 eV, or by 0.3 for an early metal's d and 0.7 for a metal's p."}, "notes": ["Our DFT code projects the states on free atoms' orbitals, made orthogonal by Löwdin's method, and our own script averages over energy, so counts and shares are approximate.", "A shell's centre is the mean energy of the middle 80% of its filled states, over all its element's atoms, and its marks are the means around their 10% and 90% points. Its count includes its share of the bonds, so a formally empty shell has one too.", "In our tests against measurement (in arXiv:1505.05245 and arXiv:2007.11150), r²SCAN put the d states of Zn and Cd 1.6 to 3.2 eV too high.", "Energies are from the Fermi level, and states are counted down to −12 eV, or −17 for Zn 3d. A shell may have gaps between its marks, so its centre is a mean and needn't be a level. Weight in a distant band can pull a mark far out, and the centre too.", "Densities of states are of both spins, and are converged to about 5%, except beside narrow peaks and in dips. Those at the Fermi level are averaged over about 0.1 eV, so beside a steep edge they take in its tail.", "The rest of the states lies in shells that aren't named, such as most elements' outer s, or in no orbital, as between the atoms. Most metals' empty p shells aren't projected on, so their neighbours' counts and shares take in part of that weight."], "caution": "The crystal's structure or ground state is in some doubt; see the notes after the results.", "values": {"filled_shells": {"Ni 3d": {"electrons_per_atom": 9.0, "centre_eV": -1.69, "lower_mark_eV": -3.6, "upper_mark_eV": -0.5}, "Cu 3d": {"electrons_per_atom": 9.8, "centre_eV": -3.13, "lower_mark_eV": -4.3, "upper_mark_eV": -1.5}, "Zn 3d": {"electrons_per_atom": 10.0, "centre_eV": -7.43, "lower_mark_eV": -7.7, "upper_mark_eV": -6.7}}, "states_at_the_fermi_level_per_eV_per_atom": 0.77, "mean_states_per_eV_per_atom_in_ranges_from_the_fermi_level": {"−1.5 to 0 eV": 1.79, "−0.3 to 0 eV": 0.98, "0 to 0.3 eV": 0.57, "0 to 1.5 eV": 0.4}, "shares_at_the_fermi_level_percent": {"Ni 3d": 79, "Cu 3d": 5, "the rest": 16}, "states_at_the_fermi_level_per_eV_per_atom_of_its_element": {"Ni 3d": 1.09, "Cu 3d": 0.18, "Zn 3d": 0.014}}, "structure": {"cell": {"a": 10.681, "b": 3.544, "c": 5.591, "beta": 108.71}, "sites": [["Ni", "2a", 0, 0, 0], ["Ni", "4i", 0.1117, 0, 0.6721], ["Ni", "4i", 0.3305, 0, 0.0009], ["Cu", "4i", 0.2234, 0, 0.3292], ["Zn", "4i", 0.4454, 0, 0.6737]], "relaxed_in": "r²SCAN", "starting_structure": "a calculated one from the Alexandria database"}, "ground_state": {"method": "r²SCAN", "program": "our DFT code", "energy_above_hull_meV_per_atom": 46, "magnetic_order": "ferromagnetic", "kind_of_order_is_decided_in_this_method": false}, "notes_on_the_results": {"notes": ["Within 1.5 eV of the Fermi level the density of states, per eV and atom and averaged over about 0.1 eV, is highest (2.60) at −0.85 eV. Within 1.5 eV of the Fermi level it is lowest (0.30) at the upper end of that range.", "The remaining notes are on the crystal's structure and ground state.", "The magnetic order is undecided, since the lowest states are too close to rank with confidence. DFT often gives a metal weak moments that the real one lacks, so this one's may not be real."]}, "run_times": {"this_property": ["Our DFT code, r²SCAN single point with density of states (9 atoms, 847 k-points, 5,200-point k-mesh for the density of states, spin-polarised): 2.3 min on 16 vCPUs (AMD EPYC)."]}}